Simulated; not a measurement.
{"formula": "YbH2", "space_group": "Pnma", "property": "band gap under pressure", "method": {"name": "r²SCAN, from cells of slightly less and more volume with the shape and atoms relaxed, at 0 K", "program": "dft", "known_error": "In our tests of r²SCAN on nine mostly stiff crystals without moments, the gap's dE/d ln V was on average 1.0 eV from the measured one and its dE/dP 7 meV per GPa, though a soft crystal's error per GPa can be many times that."}, "notes": ["The remaining notes are on the crystal's structure and ground state.", "r²SCAN binds trivalent Yb too weakly, by about 0.6 eV for each Yb atom beyond its usual error, and divalent YbCl₂ by 0.4, in our tests against measurement.", "r²SCAN puts ytterbium's filled 4f states too high, so the real gap may be much wider than r²SCAN's.", "The ground state's two gaps alone don't show whether spin–orbit coupling has inverted the bands.", "With spin–orbit coupling a gap in r²SCAN is usually too narrow, unless the bands are inverted, so it needn't be nearer the real one than the gap without."], "caution": "Some of these results are doubtful; see the notes after them.", "values": {"gap_slope_with_pressure_meV_per_GPa": -4.7, "gap_slope_with_log_volume_eV": 0.28, "least_direct_gap_slope_with_log_volume_eV": 0.21, "hydrostatic_bulk_modulus_GPa": 59.7}, "measured": ["The measured bulk modulus is 40.2 ± 2.2 GPa, by compression (quoted by Jaroń et al., arXiv:2202.01640, 2022).", "A bulk modulus that is fitted to volumes under pressure depends on how fast the fit lets it rise with pressure, and can be off by several per cent. At room temperature it also tends to lie below its value at 0 K.", "Measured: bulk modulus 40.2 GPa (orthorhombic Pnma, Murnaghan equation of state, high-pressure XRD).", "Measured: bulk modulus 40.2 GPa (powder, compression in methanol-ethanol)."], "structure": {"cell": {"a": 5.734, "b": 3.471, "c": 6.61}, "sites": [["Yb", "4c", 0.2421, 0.25, 0.1133], ["H", "4c", 0.3574, 0.25, 0.43], ["H", "4c", 0.4695, 0.25, 0.8214]], "relaxed_in": "r²SCAN", "starting_structure": "a calculated one from the Materials Project"}, "ground_state": {"method": "r²SCAN", "program": "dft", "energy_above_hull_meV_per_atom": 0, "band_gap_eV": 0.38, "band_gap_with_spin_orbit_eV": 0.15, "magnetic_order": "none"}, "notes_on_the_results": {"notes": ["With 1% less and more volume (steps of 0.01 in ln V), and the shape and atoms relaxed, the pressure changes by +0.61 and −0.59 GPa, which is a bulk modulus of 59.7 GPa. Each 1% of volume changes a by 0.38%, b by 0.33% and c by 0.29%.", "The r²SCAN gap changes by −3 meV when squeezed and by +3 meV when stretched, so dE/d ln V is 0.28 eV and dE/dP is −4.7 meV per GPa.", "The least direct gap changes by −2 meV when squeezed and by +2 meV when stretched, so its dE/d ln V is 0.21 eV and its dE/dP is −3.5 meV per GPa.", "A slope of under 1 eV in the volume is within the method's error, so even its sign is unsure.", "Spin–orbit coupling more than halves the gap in r²SCAN, so these values, which leave it out, may be far off."]}, "run_times": {"this_property": ["r²SCAN relaxation in a fixed cell, 6 runs (12 atoms, 320 k-points): from 4 s (1 step) to 11 s (3 steps) on 16 vCPUs (AMD EPYC), summing to 48 s.", "r²SCAN single point with band energies, 3 runs (12 atoms, 168 k-points, bands at 58 k-points): 9 to 10 s each on 4 vCPUs (AMD EPYC), summing to 29 s.", "Together these used 15 vCPU-minutes."]}}